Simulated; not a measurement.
{"material": "amorphous HfO₂", "defect": "In in place of Hf", "method": "These results are calculated by density functional theory, in the hybrid HSE06 unless a key names another functional. The film is modelled by 6 periodic cells, with no surface, which were chosen from 12 for a low energy and a wide gap. First the learned potential PET-MAD-S 1.6 quenched them from the melt at about 70 K/ps, with springs to keep hot anions from pairing. r²SCAN then aged each by keeping whichever of over 100 local disturbances lowered it, and r²SCAN+rVV10 relaxed it to zero stress. Plain r²SCAN then relaxed its atoms once more. Each site is a random Hf atom of a cell. The film only relaxes about the defect, and isn't melted or annealed with it, so an impurity that was there during growth may be bonded otherwise. Our plane-wave PAW DFT code relaxed each charge at fixed volume and spin, first in r²SCAN (500 eV) from distorted starts and from the neighbouring charges' structures, and then in HSE06 (450 eV) from the best of those, at Γ. Spin–orbit coupling and zero-point motion are left out. Charged cells have Kumagai and Oba's correction, and vertical levels that of Gake et al., both in our own code, with the film's dielectric constants from perturbation theory in r²SCAN, at Γ in one to three of its cells.", "known_error": "In our tests, mostly on vacancies, H and main-group guests in oxides and nitrides, a site's thermodynamic level in HSE06 moved by 0.05 eV in VASP at the same structures (root mean square), by 0.2 in a cell four times as large, and by 0.2 with 60% more starts, which moved a mean of six sites by 0.1. Most hardly moved, and a few by 1 eV or more. Those starts moved HSE06's vertical levels by 0.4 eV, and formation energies in both HSE06 and r²SCAN by 0.2, apart from two sites in Si₃N₄. Where we compared them, HSE06's gaps of such cells lay from about 1.5 eV under measured ones (SiO₂ and AlN) to about 1 over (Nb₂O₅), so whether a level near an edge is in a real film's gap isn't settled.", "check_against_measurements": "In HSE06, eleven vertical levels in amorphous oxides were 0.9 eV from measured absorption, photoemission and detrapping energies (root mean square), which misses our bar of 0.6, though an absorption also has the attraction that these leave out. The error in a change was 1.2 eV, against 2.1 for predicting none. HSE06's thermodynamic levels in two silicate glasses failed against redox potentials in melts: under 80% of pairs were in order, and changes were worse than predicting none. A melt compensates each charge and these cells don't, and the errors follow the defect's charge, by about 1 eV for each unit.", "definitions": "A level is the Fermi level at which two relaxed charges are equal in energy, whatever barrier lies between them. A vertical level keeps the atoms of its first charge, and has no attraction between electron and hole. Each method's edges are its own highest filled and lowest empty levels of the same cell with nothing added. They can be tail states, and they and the film's own traps can lie on the miscoordinated atoms that a fast quench leaves. U is the level at which a charge gains an electron less that at which it loses one. It is given only at sites where every carrier is on or beside the defect, and the spin on the In changes in both steps with no bond between anions made or broken, so its mean needn't be the difference of the mean levels. A carrier counts as spread if under about half of it lies in a sphere of 15 atoms' volume. So small a cell can't hold a shallow, hydrogen-like state. A state with no unpaired electron is spin-restricted. Each method has its own state of each charge, which is the lowest that it found, except that one with a spread carrier has to be 0.7 eV lower to count, and one with a carrier trapped elsewhere 0.5 eV. Charges that weren't tried can be lower, as the film itself can trap further carriers. A bond is any contact within 0.45 Å of the covalent radii's sum that no third atom bridges at over 80°. Formation energies have the Fermi level at the method's own valence edge, and exchange atoms with tetragonal In and hcp Hf. They leave out what the glass itself gained, where undoing the defect shows a gain. If the In held all the change, its formal valence would be the charge plus 4. An atom's spin or share is that in its Voronoi cell.", "charges_tried": ["0", "−1", "−2", "−3"], "site": "2 of 6", "place_angstrom": [10.06, 5.91, 7.61], "bonds_of_the_Hf_that_was_there_in_r2scan": "O at 2.10, O at 2.11, O at 2.11, O at 2.15, O at 2.15, O at 2.28, O at 2.30 Å", "the_host_cells_atoms_by_number_of_bonds_in_r2scan": {"Hf": {"6": 9, "7": 20, "8": 6, "9": 1}, "O": {"2": 1, "3": 37, "4": 32, "5": 2}}, "structure_before_relaxing_made_from_the_r2scan_host": {"lattice_angstrom": [[10.716, 0.198, -0.135], [0.195, 10.856, 0.181], [-0.131, 0.181, 10.721]], "positions_angstrom": {"Hf1": [1.67, 3.96, 5.41], "Hf2": [6.84, 9.04, 3.73], "Hf3": [1.4, 0.49, 5.13], "Hf4": [10.37, 1.7, 2.47], "Hf5": [6.75, 5.89, 2.44], "Hf6": [5.94, 1.47, 8.75], "Hf7": [9.3, 11.17, 10.78], "Hf8": [9.34, 3.9, 4.69], "Hf9": [2.89, 4.46, 9.14], "Hf10": [5.9, 4.32, 7.35], "Hf11": [5.94, 4.17, 10.67], "Hf12": [2.96, 1.64, 7.52], "Hf13": [10.06, 9.2, 4.92], "Hf14": [5.26, 6.97, 9.06], "Hf15": [3.14, 9.58, 9.57], "Hf16": [7.66, 6.71, 5.67], "Hf17": [6.6, 9.41, 0.5], "Hf18": [2.44, 4.19, 1.81], "Hf19": [4.82, 9.37, 6.46], "Hf20": [9.97, 4.2, 0.06], "Hf21": [1.61, 8.99, 2.24], "Hf22": [10.19, 6.52, 2.88], "Hf23": [7.77, 9.19, 8.01], "Hf24": [6.88, 1.93, 2.2], "Hf25": [0.23, 10.12, 8.13], "Hf26": [4.4, 6.13, 4.87], "Hf27": [4.11, 7.13, 1.28], "Hf28": [2.0, 7.46, 6.84], "Hf29": [1.72, 1.21, 0.14], "Hf30": [8.98, 7.84, 10.76], "Hf31": [9.47, 2.66, 7.6], "Hf32": [4.57, 2.64, 4.63], "Hf33": [1.31, 6.86, 10.36], "Hf34": [4.22, 10.75, 2.73], "Hf35": [7.54, 0.67, 5.51], "O36": [5.91, 6.32, 6.53], "O37": [1.08, 9.46, 6.24], "O38": [8.3, 10.36, 4.19], "O39": [10.89, 7.74, 1.1], "O40": [1.42, 5.94, 8.25], "O41": [3.9, 3.96, 0.49], "O42": [8.36, 4.91, 6.44], "O43": [4.77, 8.72, 10.52], "O44": [1.63, 2.27, 1.87], "O45": [2.92, 12.92, 5.52], "O46": [9.86, 4.17, 8.78], "O47": [5.77, 6.01, 0.48], "O48": [3.08, 4.05, 3.8], "O49": [10.38, 2.18, 0.23], "O50": [2.34, 2.45, 9.4], "O51": [8.77, 2.79, 3.06], "O52": [10.02, 6.48, 9.68], "O53": [5.26, 10.09, 4.49], "O54": [4.22, 5.5, 7.98], "O55": [8.57, 6.46, 1.55], "O56": [6.48, 1.84, 4.32], "O57": [3.57, 8.38, 7.98], "O58": [6.67, 10.97, 7.29], "O59": [7.33, 10.84, 9.79], "O60": [0.13, 5.08, 4.43], "O61": [7.0, 8.8, 5.87], "O62": [0.42, 2.4, 4.34], "O63": [8.83, 2.14, 5.75], "O64": [1.35, 4.74, 10.56], "O65": [10.68, 10.97, 4.02], "O66": [6.36, 8.0, 1.96], "O67": [7.37, 2.75, 7.96], "O68": [8.59, 9.35, 1.06], "O69": [3.64, 8.67, 2.54], "O70": [2.53, 3.62, 7.25], "O71": [4.54, 1.8, 2.78], "O72": [8.55, 0.98, 1.52], "O73": [10.65, 4.05, 6.44], "O74": [2.51, 5.83, 5.66], "O75": [3.22, 0.0, 0.67], "O76": [6.55, 5.36, 8.98], "O77": [4.63, 5.95, 2.85], "O78": [8.79, 7.82, 4.11], "O79": [1.26, 8.44, 8.75], "O80": [4.18, 0.38, 8.78], "O81": [0.54, 10.55, 1.32], "O82": [3.32, 10.74, 6.54], "O83": [2.19, -0.24, 3.37], "O84": [8.21, 5.38, 3.88], "O85": [5.37, 4.34, 5.25], "O86": [2.31, 6.24, 1.68], "O87": [6.34, 3.89, 2.11], "O88": [6.27, 7.04, 4.18], "O89": [4.9, 2.24, 6.76], "O90": [5.87, 8.63, 8.04], "O91": [10.81, 4.87, 1.8], "O92": [6.27, 1.91, 0.17], "O93": [0.72, 1.14, 7.0], "O94": [8.09, 4.01, 0.23], "O95": [6.27, 10.57, 2.16], "O96": [10.72, 7.36, 6.23], "O97": [2.37, 8.43, 0.4], "O98": [3.75, 7.97, 5.53], "O99": [9.25, 10.14, 6.7], "O100": [8.51, 7.34, 7.49], "O101": [0.61, 8.02, 3.7], "O102": [9.55, 9.42, 9.36], "O103": [4.92, 3.32, 8.99], "O104": [7.22, 8.08, 9.89], "O105": [3.35, 6.57, 10.04], "O106": [1.63, 10.9, 9.43], "O107": [9.58, 1.03, 8.72], "In108": [10.06, 5.91, 7.61]}}, "gap_in_hse06_ev": 5.43, "gap_in_r2scan_ev": 4.33, "levels": [{"charges": "0/−1", "above_valence_edge_in_hse06_ev": 0.76, "below_conduction_edge_in_hse06_ev": 4.67, "above_valence_edge_in_r2scan_ev": 0.14, "notes_on_hse06": ["Here the spin changes on the atoms beside the In, and hardly on the In itself."]}, {"charges": "−1/−2", "above_valence_edge_in_hse06_ev": 4.76, "below_conduction_edge_in_hse06_ev": 0.67, "above_valence_edge_in_r2scan_ev": 3.96}, {"charges": "−2/−3", "above_valence_edge_in_hse06_ev": 4.39, "below_conduction_edge_in_hse06_ev": 1.05, "above_valence_edge_in_r2scan_ev": 3.68}, {"charges": "−1/−3", "above_valence_edge_in_hse06_ev": 4.57, "below_conduction_edge_in_hse06_ev": 0.86, "above_valence_edge_in_r2scan_ev": 3.82}], "vertical_levels": [{"from_charge": "0", "to_charge": "−1", "above_valence_edge_in_hse06_ev": 2.24, "below_conduction_edge_in_hse06_ev": 3.19}, {"from_charge": "−2", "to_charge": "−1", "above_valence_edge_in_hse06_ev": 3.45, "below_conduction_edge_in_hse06_ev": 1.98}, {"from_charge": "−2", "to_charge": "−3", "above_valence_edge_in_hse06_ev": 5.52, "below_conduction_edge_in_hse06_ev": -0.09, "notes_on_hse06": ["Here it lies within the conduction band."]}, {"from_charge": "−3", "to_charge": "−2", "above_valence_edge_in_hse06_ev": 3.22, "below_conduction_edge_in_hse06_ev": 2.21}], "u_by_charge_in_hse06_ev": {"−2": -0.38}, "states_in_hse06": [{"charge": "0", "unpaired_electrons": 1, "carriers": "on or beside the defect", "lowest_of_the_charges_tried_at_fermi_levels": "below 0.76 eV", "formation_energy_in_r2scan_ev": 7.56, "bonds_of_the_added_In": "O at 2.08, O at 2.18, O at 2.19, O at 2.21, O at 2.25, O at 2.26 Å", "atoms_with_most_spin": [{"atom": "O96", "spin": 0.82, "from_the_added_atom_angstrom": 2.2, "bonds": "In at 2.25, Hf at 2.29, Hf at 2.46 Å"}], "other_minima": [{"uncorrected_energy_over_this_in_hse06_ev": -0.23, "unpaired_electrons": 1, "carriers": "some trapped elsewhere in the film"}], "unpaired_electrons_tried_in_either_method": [1], "starts": {"HSE06": 4, "r²SCAN": 9}, "largest_force_ev_per_angstrom": 0.044, "relaxed_positions_of_atoms_that_moved_over_0.15_angstrom": {"O42": [8.14, 4.75, 6.35], "O96": [10.69, 7.26, 6.06], "O100": [8.64, 7.37, 7.4]}}, {"charge": "−1", "unpaired_electrons": 0, "lowest_of_the_charges_tried_at_fermi_levels": "above 0.76 eV and below 4.57 eV", "formation_energy_in_r2scan_ev": 7.7, "correction_included_in_hse06_ev": 0.21, "bonds_of_the_added_In": "O at 2.11, O at 2.16, O at 2.17, O at 2.17, O at 2.23, O at 2.33 Å", "unpaired_electrons_tried_in_either_method": [0], "starts": {"HSE06": 1, "r²SCAN": 8}, "largest_force_ev_per_angstrom": 0.014, "relaxed_positions_of_atoms_that_moved_over_0.15_angstrom": {"Hf31": [9.29, 2.75, 7.62], "O42": [8.04, 4.66, 6.32]}}, {"charge": "−2", "unpaired_electrons": 1, "carriers": "on or beside the defect", "formation_energy_in_r2scan_ev": 11.66, "correction_included_in_hse06_ev": 0.59, "bonds_of_the_added_In": "O at 2.21, O at 2.22, O at 2.26, O at 2.29, O at 2.30, O at 2.47 Å", "atoms_with_most_spin": [{"atom": "In108", "spin": 0.37}, {"atom": "Hf16", "spin": 0.11, "from_the_added_atom_angstrom": 3.1, "bonds": "O at 2.01, O at 2.03, O at 2.09, O at 2.10, O at 2.23, O at 2.38, O at 2.47 Å"}], "unpaired_electrons_tried_in_either_method": [1], "starts": {"HSE06": 1, "r²SCAN": 13}, "largest_force_ev_per_angstrom": 0.041, "relaxed_positions_of_atoms_that_moved_over_0.15_angstrom": {"Hf16": [7.74, 6.58, 5.75], "O40": [1.55, 6.01, 8.31], "O42": [7.87, 4.54, 6.23], "O63": [8.8, 1.99, 5.75], "O73": [10.55, 3.82, 6.35], "O82": [3.41, 10.83, 6.45], "O96": [10.82, 7.62, 6.2]}}, {"charge": "−3", "unpaired_electrons": 0, "carriers": "on or beside the defect", "lowest_of_the_charges_tried_at_fermi_levels": "above 4.57 eV", "formation_energy_in_r2scan_ev": 15.34, "correction_included_in_hse06_ev": 1.11, "bonds_of_the_added_In": "O at 2.29, O at 2.35, O at 2.38, O at 2.38, O at 2.53, Hf at 2.92 Å", "other_minima": [{"uncorrected_energy_over_this_in_hse06_ev": 0.59, "unpaired_electrons": 2, "carriers": "some trapped elsewhere in the film"}], "unpaired_electrons_tried_in_either_method": [0, 2], "starts": {"HSE06": 2, "r²SCAN": 20}, "largest_force_ev_per_angstrom": 0.039, "relaxed_positions_of_atoms_that_moved_over_0.15_angstrom": {"Hf8": [9.25, 3.76, 4.72], "Hf14": [5.26, 7.03, 8.88], "Hf16": [7.8, 6.51, 5.82], "Hf23": [7.76, 9.36, 8.05], "Hf31": [9.23, 2.72, 7.64], "O36": [5.94, 6.43, 6.65], "O37": [1.17, 9.6, 6.21], "O40": [1.55, 6.01, 8.32], "O42": [7.77, 4.43, 6.19], "O46": [10.11, 3.95, 8.84], "O52": [10.06, 6.38, 9.82], "O53": [5.16, 9.96, 4.36], "O58": [6.84, 11.23, 7.46], "O59": [7.29, 10.9, 9.92], "O61": [6.89, 9.3, 5.88], "O63": [8.81, 1.96, 5.78], "O67": [7.28, 2.87, 8.23], "O73": [10.56, 3.69, 6.33], "O78": [8.77, 7.79, 4.3], "O82": [3.47, 10.85, 6.43], "O88": [6.37, 7.01, 4.33], "O90": [5.84, 8.84, 8.07], "O93": [0.95, 1.06, 7.04], "O96": [10.88, 7.66, 6.12], "O100": [8.28, 7.63, 7.38]}}]}